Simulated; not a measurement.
{"formula": "NiSiF6", "space_group": "P-31c", "property": "orbital make-up of the electronic states", "method": {"name": "r²SCAN+U (U = 2.4 eV on Ni), with Löwdin's projections of the states", "program": "our DFT code", "known_error": "In our tests on eleven compounds of Cr to Ni, VASP's U, which acts on other orbitals than our DFT code's, gave the d states 1 to 9 points more of the valence edge, in one made the lowest empty state another band's, and moved the d states' centre up by up to 0.4 eV and the anion's p down by up to 0.6 in the five where those were compared, while another choice of orbitals often changes a share by 10 to 60% of itself."}, "notes": ["Our DFT code projects the states on free atoms' orbitals, made orthogonal by Löwdin's method, and our own script averages over energy, so counts and shares are approximate.", "A shell's centre is the mean energy of the middle 80% of its filled states, over all its element's atoms, and its marks are the means around their 10% and 90% points. Its count includes its share of the bonds, so a formally empty shell has one too.", "What a shell has below the lowest energy that is counted, as in the 2s bands of N, O and F, is left out, so its count can be short.", "Energies are from the valence-band top, and states are counted down to −12 eV. A shell may have gaps between its marks, so its centre is a mean and needn't be a level. Weight in a distant band can pull a mark far out, and the centre too.", "The U lowers the filled states of the shell that it acts on and raises the empty ones, so these figures depend on its size.", "The shares of the highest filled and the lowest empty state are means over any states that are degenerate with them. Those within 0.3 eV can differ, since a flatter band nearby can outweigh that state.", "The rest of the states lies in shells that aren't named, such as most elements' outer s, or in no orbital, as between the atoms. Most metals' empty p shells aren't projected on, so their neighbours' counts and shares take in part of that weight.", "The remaining notes are on the crystal's structure and ground state.", "In our tests on five chlorides and bromides, the gap in r²SCAN with a U was up to 1.5 eV too narrow. We have tested no fluoride, whose gap may be several eV too narrow.", "r²SCAN+U can choose the wrong magnetic order, or give one to a crystal that really has none."], "caution": "The crystal's structure or ground state is in some doubt; see the notes after the results.", "structure": {"cell": {"a": 4.681, "c": 8.726}, "sites": [["Ni", "2c", "1/3", "2/3", 0.25], ["Si", "2b", 0, 0, 0], ["F", "12i", 0.0107, 0.3009, 0.1121]], "relaxed_in": "r²SCAN+U (U = 2.4 eV on Ni)", "starting_structure": "a calculated one from the Alexandria database"}, "values": {"filled_shells": {"Ni 3d": {"electrons_per_atom": 8.1, "centre_eV": -1.41, "lower_mark_eV": -4.3, "upper_mark_eV": -0.1}, "Si 3p": {"electrons_per_atom": 0.6, "centre_eV": -5.2, "lower_mark_eV": -5.9, "upper_mark_eV": -2.9}, "F 2p": {"electrons_per_atom": 5.7, "centre_eV": -2.91, "lower_mark_eV": -5.7, "upper_mark_eV": -0.9}}, "shares_within_0.3_eV_of_the_valence_band_top_percent": {"Ni 3d": 69, "F 2p": 30}, "shares_within_0.3_eV_of_the_conduction_band_bottom_percent": {"Ni 3d": 91, "F 2p": 6, "the rest": 2}, "shares_of_the_highest_filled_state_percent": {"Ni 3d": 61, "F 2p": 38}, "shares_of_the_lowest_empty_state_percent": {"Ni 3d": 90, "F 2p": 6, "the rest": 4}}, "ground_state": {"method": "r²SCAN+U", "program": "our DFT code", "energy_above_hull_meV_per_atom": 20, "magnetic_order": "antiferromagnetic", "kind_of_order_is_decided_in_this_method": false}, "notes_on_the_results": {"notes": ["The remaining notes are on the crystal's structure and ground state.", "The crystal lies 20 meV per atom above another structure of this formula, one built by analogy with a form of NiSnF₆, in space group R-3.", "The magnetic order is undecided, since the lowest states are too close to rank with confidence.", "The gap depends on the order: in r²SCAN+U and on the same k-points, another state, with a net moment of 2.0 μB per formula unit, has a gap that is 0.17 eV narrower."]}, "run_times": {"this_property": ["Our DFT code, r²SCAN+U single point with density of states (16 atoms, 108 k-points, 1,372-point k-mesh for the density of states, spin-polarised): 42 s on 16 vCPUs (AMD EPYC)."]}}